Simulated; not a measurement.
{"formula": "MnHfSe4", "space_group": "P2/m", "property": "orbital make-up of the electronic states", "method": {"name": "r²SCAN+rVV10, with Löwdin's projections of the states", "program": "our DFT code", "known_error": "In our tests on 61 crystals, our DFT code and VASP agreed within 0.05 eV on a centre and 1 point on a share nine times in ten, but another choice of orbitals often changes a share by 10 to 60% of itself, and typically moves a centre by 0.1 eV, or by 0.3 for an early metal's d and 0.7 for a metal's p."}, "notes": ["Our DFT code projects the states on free atoms' orbitals, made orthogonal by Löwdin's method, and our own script averages over energy, so counts and shares are approximate.", "A shell's centre is the mean energy of the middle 80% of its filled states, over all its element's atoms, and its marks are the means around their 10% and 90% points. Its count includes its share of the bonds, so a formally empty shell has one too.", "Energies are from the Fermi level, and states are counted down to −12 eV, or −17 for Hf 5d and Se 4p. A shell may have gaps between its marks, so its centre is a mean and needn't be a level. Weight in a distant band can pull a mark far out, and the centre too.", "Densities of states are of both spins, and are converged to about 5%, except beside narrow peaks and in dips. Those at the Fermi level are averaged over about 0.1 eV, so beside a steep edge they take in its tail.", "The rest of the states lies in shells that aren't named, such as most elements' outer s, or in no orbital, as between the atoms. Most metals' empty p shells aren't projected on, so their neighbours' counts and shares take in part of that weight.", "These states are calculated without spin–orbit coupling, which would split Hf 5d and Se 4p.", "The remaining notes are on the crystal's structure and ground state.", "r²SCAN+rVV10 can give a metal moments that are too large, or that the real one lacks, and can choose the wrong order."], "caution": "The crystal's structure or ground state is in some doubt; see the notes after the results.", "values": {"filled_shells": {"Mn 3d": {"electrons_per_atom": 5.3, "centre_eV": -3.79, "lower_mark_eV": -5.0, "upper_mark_eV": -2.3}, "Hf 5d": {"electrons_per_atom": 2.7, "centre_eV": null, "lower_mark_eV": null, "upper_mark_eV": -1.8}, "Se 4p": {"electrons_per_atom": 4.5, "centre_eV": -3.07, "lower_mark_eV": -5.0, "upper_mark_eV": -1.2}}, "states_at_the_fermi_level_per_eV_per_atom": 0.042, "mean_states_per_eV_per_atom_in_ranges_from_the_fermi_level": {"−1.5 to 0 eV": 0.35, "−0.3 to 0 eV": 0.066, "0 to 0.3 eV": 0.43, "0 to 1.5 eV": 0.58}, "shares_at_the_fermi_level_percent": {"Se 4p": 58, "Mn 3d": 27, "Hf 5d": 11, "the rest": 4}, "states_at_the_fermi_level_per_eV_per_atom_of_its_element": {"Mn 3d": 0.067, "Hf 5d": 0.028, "Se 4p": 0.036}}, "structure": {"cell": {"a": 6.256, "b": 3.669, "c": 6.072, "beta": 90.54}, "sites": [["Mn", "1a", 0, 0, 0], ["Hf", "1e", 0.5, 0.5, 0], ["Se", "2m", 0.3185, 0, 0.7443], ["Se", "2n", 0.1489, 0.5, 0.2397]], "relaxed_in": "r²SCAN+rVV10", "starting_structure": "a calculated one from the Alexandria database"}, "ground_state": {"method": "r²SCAN+rVV10", "program": "our DFT code", "energy_above_hull_meV_per_atom": 55, "magnetic_order": "antiferromagnetic", "kind_of_order_is_decided_in_this_method": false}, "notes_on_the_results": {"notes": ["Part of Hf 5d lies far down, among the s bands, which pull its lower mark down to −11.6 eV, and can pull its centre too, which comes out at −4.02 eV, so neither is given as a value.", "Within 1.5 eV of the Fermi level the density of states, per eV and atom and averaged over about 0.1 eV, is highest (1.01) at +1.20 eV. It stays above half of that from +0.98 to +1.48 eV. Within 1.5 eV of the Fermi level it is lowest (0.029) at −0.05 eV.", "The remaining notes are on the crystal's structure and ground state.", "The magnetic order is undecided, since the lowest states are too close to rank with confidence.", "The ground state's bands, in r²SCAN+rVV10, touch or overlap only slightly, and that functional can close a real gap.", "Spin–orbit coupling takes the ground state's density of states at the Fermi level from 0.04 to 0.16 per eV per atom."]}, "run_times": {"this_property": ["Our DFT code, r²SCAN+rVV10 single point with density of states (12 atoms, 180 k-points, 1,188-point k-mesh for the density of states, spin-polarised): 84 s on 16 vCPUs (AMD EPYC)."]}}